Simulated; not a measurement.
{"formula": "RbCu2OsCl8", "space_group": "P-1", "property": "magnetic ground state among collinear orders", "method": {"name": "r²SCAN+U+rVV10 (U = 3 eV on Cu)", "program": "dft", "known_error": "It can choose the wrong order, or give one to a crystal that really has none, and on three antiferromagnets of divalent Cu in our tests, r²SCAN with a U made the strongest coupling 1.3 to 1.9 times the measured one. Its competing phases and elements may have used any of our builds. Put on one zero, their energies agreed within 0.13 meV per atom in nine of ten, but about one magnetic run in fifty ended in another state."}, "notes": ["The moments are spins alone, and a site's is that within a sphere whose radius is about 0.4 of its atom's shortest bond. That holds only a third to three quarters of a 4d or 5d ion's spin.", "A label such as Cl1 counts that element's sites, in the structure's order.", "The values with spin–orbit coupling rest on a further run, with no atom moved and the spins started along c. All the others leave it out.", "The magnetic orders were compared without spin–orbit coupling, which is strong on Os, and can change which is lowest."], "caution": "Some of these results are doubtful; see the notes after them.", "values": {"magnetic_order": "ferromagnetic", "kind_of_order_is_decided_in_this_method": false, "net_moment_μB_per_formula_unit": 3.0, "magnetisation_T": 0.12, "site_moments_μB": {"Cu": 0.24, "Os": 1.27, "Cl1": 0.04, "Cl2": 0.12, "Cl3": 0.07, "Cl4": 0.09}, "spin_polarisation_at_fermi_level_percent": -100, "whole_band_gap_of_the_insulating_spin_eV": 2.34, "with_spin_orbit": {"sizes_of_spin_moments_μB": {"Cu": 0.25, "Os": 1.19}, "net_spin_moment_μB_per_formula_unit": 2.89}, "without_it_on_the_same_k_points": {"sizes_of_spin_moments_μB": {"Cu": 0.24, "Os": 1.27}, "net_spin_moment_μB_per_formula_unit": 3.0}, "list_of_orders": [{"order": "spins opposed in none of the Cu–Cu pairs at 2.98 Å, none of the Cu–Os pairs at 3.69 Å, none at 4.11 Å, none of the Os–Os pairs at 5.98 Å and all of the Cu–Cu pairs at 6.57 Å", "energy_meV_per_magnetic_atom": -0.7}, {"order": "parallel spins", "energy_meV_per_magnetic_atom": 0}, {"order": "spins opposed in none of the Cu–Cu pairs at 2.98 Å, none of the Cu–Os pairs at 3.69 Å, all at 4.11 Å, all of the Os–Os pairs at 5.98 Å and all of the Cu–Cu pairs at 6.57 Å", "energy_meV_per_magnetic_atom": 4.6}, {"order": "spins opposed in all of the Cu–Cu pairs at 2.98 Å, none of the Cu–Os pairs at 3.69 Å, none at 4.11 Å, none of the Os–Os pairs at 5.98 Å and none of the Cu–Cu pairs at 6.57 Å", "energy_meV_per_magnetic_atom": 19.5}, {"order": "Cu opposed to Os (spins opposed in none of the Cu–Cu pairs at 2.98 Å, all of the Cu–Os pairs at 3.69 Å, all at 4.11 Å, none of the Os–Os pairs at 5.98 Å and none of the Cu–Cu pairs at 6.57 Å)", "energy_meV_per_magnetic_atom": 30}]}, "structure": {"cell": {"a": 5.965, "b": 6.589, "c": 7.997, "alpha": 104.58, "beta": 99.2, "gamma": 88.08}, "sites": [["Rb", "1a", 0, 0, 0], ["Cu", "2i", 0.4752, 0.5233, 0.1878], ["Os", "1g", 0, 0.5, 0.5], ["Cl", "2i", 0.0773, 0.518, 0.224], ["Cl", "2i", 0.1776, 0.8183, 0.6204], ["Cl", "2i", 0.3404, 0.3207, 0.5432], ["Cl", "2i", 0.5157, 0.7659, 0.0316]], "relaxed_in": "r²SCAN+U+rVV10 (U = 3 eV on Cu)", "starting_structure": "a calculated one from the Alexandria database"}, "ground_state": {"method": "r²SCAN+U+rVV10", "program": "dft", "energy_above_hull_meV_per_atom": 42}, "notes_on_the_results": {"notes": ["By their coarse meshes of k-points, the list's energies can be several meV off.", "The polarisation is averaged over about 0.1 eV, and is negative since it favours the minority spin.", "The magnetic order is undecided, since the lowest states are too close to rank with confidence. One of them has opposed spins and no net moment, and the values are for another.", "No state is clearly lower than this one, of those found from 27 collinear starts. The list's distances and energies, per Cu or Os atom, are from rougher runs with fewer k-points, on one structure close to the final one. With the two compared states relaxed and with the full k-points, the best other state lies 0.1 meV per Cu or Os atom lower. That is so slight that parallel spins are shown by convention. The list leaves out further states, from +25 up.", "The electrons with a U may settle in several states, and this is the lowest that a search found in this cell.", "It is a half-metal, with its gap in the majority spin.", "The crystal comes out as a metal with its U, which suits insulators: a U favours moments, and an order of charges or orbitals that would open a gap can be missed."]}}